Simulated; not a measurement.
{"formula": "Mg4Rh2AlSi", "space_group": "P-6m2", "property": "Bader charges", "method": {"name": "r²SCAN, with Bader's analysis of the density", "program": "our DFT code", "known_error": "In our tests on over 100 crystals, our DFT code's and VASP's mean charges of an element differed by 0.01 e in the median, and by about 0.3 e at most, in perchlorates, where our DFT code's match a calculation with all the electrons."}, "notes": ["Sites are numbered by element in the order of the structure's list, and are given only where an element's atoms differ by 0.05 e or more.", "A Bader charge is not an oxidation state: in a salt it's usually smaller, and in an alloy it also counts how the atoms share the space.", "Our own script averages the atoms' charges, and gives any maximum of the density on a bond between two like atoms of a non-metal or metalloid to those atoms.", "Electrons between the atoms, as in an electride, count as an atom's unless the density has a maximum there."], "structure": {"cell": {"a": 4.209, "c": 8.942}, "sites": [["Mg", "2g", 0, 0, 0.3346], ["Mg", "2h", "1/3", "2/3", 0.1685], ["Rh", "1a", 0, 0, 0], ["Rh", "1d", "1/3", "2/3", 0.5], ["Al", "1e", "2/3", "1/3", 0], ["Si", "1f", "2/3", "1/3", 0.5]], "relaxed_in": "r²SCAN", "starting_structure": "a calculated one from the Open Quantum Materials Database"}, "values": {"mean_charges_e": {"Mg": 1.51, "Rh": -3.51, "Al": 1.32, "Si": -0.36}, "charges_of_unlike_sites_e": {"Rh1": -4.36, "Rh2": -2.66}, "mean_basin_volumes_Å3": {"Mg": 6.6, "Rh": 38.9, "Al": 11.5, "Si": 21.4}}, "ground_state": {"method": "r²SCAN", "program": "our DFT code", "energy_above_hull_meV_per_atom": 46, "magnetic_order": "none"}, "run_times": {"this_property": ["Our DFT code, r²SCAN single point with Bader charges (8 atoms, 864 k-points): 22 s on 4 vCPUs (AMD EPYC)."]}}